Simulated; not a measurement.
{"formula": "LiTcO4·3H2O", "space_group": "P6_3mc", "property": "dielectric response", "method": {"name": "r²SCAN perturbation theory for the field, and r²SCAN+rVV10 finite displacements for the vibrations, at 0 K", "program": "dft", "known_error": "In our tests against measurements, in r²SCAN, electronic permittivities under 5, in transition metals' compounds, were typically 10% off (4 crystals), and static ones under 20 were 4% off (85, mostly measured at room temperature), but no tested crystal was molecular or hydrogen-bonded."}, "notes": ["Harmonic stretches of bonds to H lie several per cent above the real ones.", "Any group that turns in the real crystal, and would add to the static permittivity, is held here in one orientation.", "The indices and the reflectance, at normal incidence, hold well below the gap and above the vibrations, and the polarisability is by Clausius and Mossotti's relation. A single permittivity is a mean over directions, and the single index and the reflectance follow from the mean electronic permittivity. The principal indices are listed lowest first, and the birefringence is their spread.", "Tensors have x along a and y in the plane of a and b, and a Born tensor is that of the atom at its site's listed position, with a row for each direction of the field. An element's sites are numbered in the structure's order.", "The listed frequencies are harmonic, at Γ and transverse, with each degenerate set given once. Stability away from Γ wasn't calculated.", "The static permittivity is for a cell that keeps its shape, so it leaves out any part from a piezoelectric strain.", "The remaining notes are on the crystal's structure and ground state.", "The gap in r²SCAN+rVV10 is typically 20 to 30% too narrow, by our tests."], "values": {"static_permittivity": 5.46, "electronic_permittivity": 2.76, "ionic_permittivity": 2.7, "refractive_index": 1.66, "principal_refractive_indices": [1.615, 1.684, 1.684], "birefringence": 0.069, "reflectance_below_the_gap": 0.062, "electronic_polarisability_Å3_per_formula_unit": 12.3, "static_permittivity_tensor": [[5.6, 0, 0], [0, 5.6, 0], [0, 0, 5.18]], "electronic_permittivity_tensor": [[2.84, 0, 0], [0, 2.84, 0], [0, 0, 2.61]], "born_charges_e": [{"site": "Li", "mean": 1.08}, {"site": "Tc", "mean": 3.44, "tensor": [[3.47, 0, 0], [0, 3.47, 0], [0, 0, 3.38]]}, {"site": "O1", "mean": -1.1, "tensor": [[-0.53, 0, 0], [0, -0.53, 0], [0, 0, -2.23]]}, {"site": "O2", "mean": -1.03, "tensor": [[-0.94, -0.2, 0], [-0.2, -1.18, 0], [-0.06, 0.04, -0.96]]}, {"site": "O3", "mean": -1.27, "tensor": [[-2.03, 0.79, -0.46], [0.79, -1.12, 0.27], [-0.48, 0.28, -0.66]]}, {"site": "H", "mean": 0.58, "tensor": [[0.94, -0.25, -0.08], [-0.02, 0.35, -0.01], [0.1, 0.05, 0.43]]}], "infrared_active_frequencies_cm-1": [57, 130, 150, 169, 228, 296, 300, 330, 339, 351, 380, 535, 567, 614, 709, 901, 913, 955, 1634, 1659, 3577, 3611, 3614], "permittivity_that_each_adds": [0.03, 0.41, 0.26, 0.02, 0.35, 0.1, 0.13, 0.04, 0.03, 0.07, 0.06, 0.01, 0.5, 0.35, 0.0, 0.19, 0.06, 0.0, 0.02, 0.0, 0.0, 0.0, 0.04], "other_optical_frequencies_cm-1": [58, 75, 94, 97, 111, 170, 184, 204, 205, 227, 234, 274, 276, 344, 347, 350, 447, 464, 491, 510, 518, 571, 672, 728, 732, 933, 940, 952, 1638, 1698, 3565, 3586, 3610, 3611, 3617], "highest_polar_longitudinal_frequency_cm-1": 3659}, "structure": {"cell": {"a": 7.782, "c": 5.3}, "sites": [["Li", "2a", 0, 0, 0], ["Tc", "2b", "1/3", "2/3", 0.2021], ["O", "2b", "1/3", "2/3", 0.8808], ["O", "6c", 0.1216, 0.8784, 0.7498], ["O", "6c", 0.454, 0.546, 0.3062], ["H", "12d", 0.0667, 0.3314, 0.7543]], "relaxed_in": "r²SCAN+rVV10", "starting_structure": "a calculated one from the Materials Project"}, "ground_state": {"method": "r²SCAN+rVV10", "program": "dft", "energy_above_hull_meV_per_atom": 0, "magnetic_order": "none"}, "notes_on_the_results": {"notes": ["Of the 2.70 that the ions add to the mean permittivity, 0.50 comes from the vibration at 567 cm⁻¹ (kinetic energy 92% H), 0.41 from that at 130 cm⁻¹ (80% O) and 0.35 from that at 228 cm⁻¹ (82% O and 17% H). The polar vibrations' mean frequency, weighted by what each adds and taken over inverse squares, is 230 cm⁻¹. That leaves out those under 130 cm⁻¹, which together add only 0.03.", "The lowest optical vibration's kinetic energy is 71% O and 16% Tc, and the highest one's 92% H."]}, "run_times": {"this_property": ["r²SCAN+rVV10 finite-difference Γ-point phonons with their ground state (30 atoms, 45 k-points): 86 s on 16 vCPUs (AMD EPYC).", "r²SCAN DFPT permittivity and Born charges with their ground state (30 atoms, 45 k-points, further k-points of its own for the field's response): 12 s on 16 vCPUs (AMD EPYC).", "Together these used 26 vCPU-minutes."]}}